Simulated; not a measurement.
{"formula": "KTcF5", "space_group": "C2/c", "property": "magnetic ground state among collinear orders", "method": {"name": "r²SCAN", "program": "dft", "known_error": "On insulators without a U in our tests, it told rightly whether a magnet has a net moment or is an antiferromagnet in 124 of 135, missed measured ordered moments by 0.4 μB on average, and gave an order to 9 of 22 that really have none. Its competing phases and elements may have used any of our builds. Put on one zero, their energies agreed within 0.13 meV per atom in nine of ten, but about one magnetic run in fifty ended in another state."}, "notes": ["The moments are spins alone, and a site's is that within a sphere whose radius is about 0.4 of its atom's shortest bond. That holds only a third to three quarters of a 4d or 5d ion's spin.", "A label such as F2 counts that element's sites, in the structure's order."], "caution": "Some of these results are doubtful; see the notes after them.", "structure": {"cell": {"a": 9.744, "b": 7.329, "c": 7.87, "beta": 113.1}, "sites": [["K", "4e", 0, 0.469, 0.25], ["Tc", "4a", 0, 0, 0], ["F", "4e", 0, 0.0509, 0.25], ["F", "8f", 0.0149, 0.2595, 0.9747], ["F", "8f", 0.2121, 0.0206, 0.6061]], "relaxed_in": "r²SCAN", "starting_structure": "a calculated one from the Alexandria database"}, "values": {"magnetic_order": "antiferromagnetic", "kind_of_order_is_decided_in_this_method": true, "net_moment_μB_per_formula_unit": 0.0, "site_moments_μB": {"Tc": [1.66, -1.66], "F2": [0.09, -0.09], "F3": [0.1, -0.1]}, "list_of_orders": [{"order": "spins opposed in all of the Tc–Tc pairs at 3.92 Å and all at 6.08 Å", "energy_meV_per_magnetic_atom": -16.7}, {"order": "the ground state's order (spins opposed in all of the Tc–Tc pairs at 3.92 Å and none at 6.08 Å)", "energy_meV_per_magnetic_atom": -16.7}, {"order": "spins opposed in all of the Tc–Tc pairs at 3.92 Å and half at 6.08 Å", "energy_meV_per_magnetic_atom": -16.6}, {"order": "spins opposed in half of the Tc–Tc pairs at 3.92 Å and all at 6.08 Å", "energy_meV_per_magnetic_atom": -8.1}, {"order": "parallel spins", "energy_meV_per_magnetic_atom": 0}]}, "ground_state": {"method": "r²SCAN", "program": "dft", "energy_above_hull_meV_per_atom": 18}, "notes_on_the_results": {"notes": ["By their coarse meshes of k-points, the list's energies can be several meV off.", "Spins are opposed in all of the Tc–Tc pairs at 3.93 Å. The spins form alternating (001) layers, 3.6 Å apart. The pairs that F bridges at over 140° are Tc–F–Tc at 3.93 Å (159°), all opposed.", "This is the lowest state found from nine collinear starts. The list's distances and energies, per Tc, are from rougher runs with fewer k-points, on the structure relaxed from parallel spins. With the two compared states relaxed and with the full k-points, this state lies 19.8 meV per Tc below parallel spins. The order that is lowest in the list has no final run to set against this one, so the pattern of the opposed spins is in doubt. The list leaves out further states, from −8.0 up.", "Without a U, the gap in r²SCAN of a compound with moments on an open d shell can be several times too narrow."]}}